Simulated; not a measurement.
{"formula": "BiInTeS2", "space_group": "P2_1/m", "property": "point defect", "of": {"defect": "Te vacancy"}, "method": {"name": "HSE06 supercell at one k-point, with the atoms held where r²SCAN+rVV10 left them after a search in PBEsol, and corrected for its size", "program": "VASP 6.6.1, with our DFT code for the band gap and the permittivities, and pydefect 0.10.1 for the correction", "known_error": "Seven anion vacancies' levels were 0.5 eV from measured ones on average."}, "notes": ["Charges from +2 to 0 were calculated, in a supercell of 50 atoms whose images lie 11.0 Å apart. There, at one mean-value k-point, away from Γ, VASP relaxed eight defect structures with PBEsol, and then, with r²SCAN+rVV10, the best at each charge that the defect held. A relaxation stops, often at its first step in the second functional, once it is predicted to gain under 4 meV more in the first or 8 meV in the second, and that gain is counted. One that runs out of steps may have up to 50 meV left. The size correction (after Kumagai and Oba) uses a static permittivity of 20 to 109 by axis.", "Only the nearest neighbours are listed, so longer bonds may be left out.", "The remaining notes are on the crystal's structure and ground state.", "With spin–orbit coupling a gap in r²SCAN+rVV10 is usually too narrow, so it needn't be nearer the real one than the gap without."], "caution": "Some of these results are doubtful; see the notes after them.", "values": {"host_band_gap_eV": 1.61, "stable_charges": [2, 0], "further_charges_may_be_stable": true, "transition_levels": [{"charges": "+2/0", "above_valence_band_eV": 1.02, "below_conduction_band_eV": 0.59}]}, "structure": {"cell": {"a": 6.748, "b": 5.321, "c": 7.947, "beta": 96.66}, "sites": [["Bi", "2e", 0.2416, 0.25, 0.4084], ["In", "2e", 0.1172, 0.25, 0.8619], ["Te", "2e", 0.4946, 0.25, 0.7628], ["S", "2e", 0.9015, 0.25, 0.5711], ["S", "2e", 0.9453, 0.25, 0.1215]], "relaxed_in": "r²SCAN+rVV10", "starting_structure": "a calculated one from the Alexandria database"}, "ground_state": {"method": "r²SCAN+rVV10", "program": "our DFT code", "energy_above_hull_meV_per_atom": 110, "magnetic_order": "none"}, "notes_on_the_results": {"notes": ["VASP then ran HSE06 on three of the defect's structures and on the perfect cell, with the atoms held. Those are the states that were stable in r²SCAN or might become so, and the hybrid hasn't tested any other charge. The valence-band top is the perfect cell's highest level, moved by r²SCAN's step from its k-point to the true top, and the gap of 1.6 eV is HSE06's by our DFT code. These values leave out spin–orbit coupling, which narrows the ground state's gap by 0.12 eV.", "As the Fermi level rises through the gap, the defect's charge goes from +2 to 0. (+2/0) lies 1.02 eV above the valence-band top and 0.59 eV below the conduction-band bottom. It takes more than one electron at once (negative U), and there the charge +1 lies 0.37 eV higher. No negative state was found to be stable in the gap.", "Counting from the valence-band top, the study from r²SCAN+rVV10's energies, in the same gap, has (+2/0) at 0.85 eV.", "At a charge of +2, one In atom nearby moves 1.0 Å away from the site, and then has 4 S at 2.46 to 2.55 Å and 1 Te at 3.17 Å. At a charge of 0, its nearest In (at first 2.75 Å away) moves about 0.65 Å inwards, its nearest Bi (at first 3.12 Å away) moves about 0.05 Å outwards, and its nearest S (at first 3.29 Å away) moves about 0.2 Å inwards.", "No run was made at a negative charge, since the search stops where PBEsol shows no level of the defect's own for more electrons, so such a state isn't ruled out.", "The study in r²SCAN has these doubts, which the hybrid hasn't tested. With the Fermi level at the valence-band top, S on Te's site and a distant vacancy of S together cost 1.2 eV less, so there this vacancy may turn into such a pair.", "The remaining notes are on the crystal's structure and ground state.", "Spin–orbit coupling narrows the gap in r²SCAN+rVV10 little, if at all. In our tests on such compounds of Pb, Bi or Po, that gap was typically 20 to 30% narrower than HSE06's, which may itself be too wide."]}, "run_times": {"this_property": ["Our DFT code, r²SCAN single point, 2 runs (10 atoms): 6 s (36 k-points) and 17 s (150 k-points) on 4 vCPUs (AMD EPYC).", "Our DFT code, r²SCAN single point with band energies (10 atoms, 36 k-points, bands at 97 k-points): 9 s on 16 vCPUs (AMD EPYC).", "Our DFT code, r²SCAN single point with band energies, 4 runs (10 atoms): from 9 s (36 k-points, bands at 10 k-points) to 22 s (36 k-points, bands at 67 k-points) on 4 vCPUs, summing to 55 s.", "Our DFT code, HSE06 single point with band energies (10 atoms, 75 k-points, bands at 9 k-points): 6.4 min on 16 vCPUs (AMD EPYC).", "Our DFT code, r²SCAN DFPT Γ-point phonons, permittivity and Born charges with their ground state (10 atoms, 60 k-points, 280-point k-mesh for the density and further k-points of its own for the field's response): 98 s on 16 vCPUs (AMD EPYC).", "Our DFT code, r²SCAN DFPT Γ-point phonons with their ground state (10 atoms, 210 k-points): 56 s on 16 vCPUs (AMD EPYC).", "pydefect, finite-size charge corrections, 8 runs: 2 to 3 s each on 4 vCPUs (AMD EPYC), summing to 17 s.", "Its runs, timed or not, include those on the perfect crystal, and the semilocal search for the defect's structures."]}}